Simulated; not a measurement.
{"formula": "Cu3SbSe4", "space_group": "I-42m", "property": "relaxed structure and ground state", "method": {"name": "r²SCAN+D3", "program": "dft", "in_general": "The crystal is relaxed with density functional theory in a plane-wave PAW code, using r²SCAN+D3, with spin. That is r²SCAN, a meta-GGA functional, with the D3(BJ) correction for dispersion forces. DFT starts from a learned potential's guess (PET-MAD or PET-OMat) where that lies near the starting structure, and from the starting structure too where the guess goes far. A few collinear magnetic orders are tried wherever a moment survives, and the relaxation keeps the starting symmetry unless such an order lowers it. All this is at 0 K, for perfectly ordered crystals, without zero-point energy, spin–orbit coupling or a Hubbard U. D3 adds an attraction between pairs of atoms, whose strength goes by their elements and their numbers of neighbours. It is used with Becke–Johnson damping and without its three-body term. D4 has one, but its pair terms differ too, since they depend on charges and have other fitted numbers. In the binding between layers, chains or molecules, that difference outweighed the triples in about half of 38 crystals that we compared. For some elements the pairs' strength can change abruptly with the number of neighbours, which put steps of up to 75 meV per atom in the energies of their measured crystals as we scaled the cells. Such steps turned up with Cr, Mn, Fe, Co, Ni, Ge, Mo, Tc, Ru, Pd, In, Sn, W, Re, Tl and Pb, though seldom with some of them."}, "values": {"volume_Å3_per_atom": 22.21, "density_g_per_cm3": 5.87, "formation_energy_eV_per_atom": -0.205, "band_gap_eV": 0.0, "magnetic_order": "none"}, "structure": {"cell": {"a": 5.629, "c": 11.214}, "sites": [["Cu", "2a", 0, 0, 0], ["Cu", "4d", 0, 0.5, 0.25], ["Sb", "2b", 0, 0, 0.5], ["Se", "8i", 0.2339, 0.2339, 0.1338]], "relaxed_in": "r²SCAN+D3", "starting_structure": "a measured one from the Crystallography Open Database", "before_relaxation": {"space_group": "I-42m", "cell": {"a": 5.661, "c": 11.28}, "sites": [["Cu", "2a", 0, 0, 0], ["Cu", "4d", 0, 0.5, 0.25], ["Sb", "2b", 0, 0, 0.5], ["Se", "8i", 0.2421, 0.2421, 0.1313]]}}, "measured": ["Measured at an unlisted temperature: a = 5.661 Å and c = 11.280 Å (Zeitschrift für Kristallographie 209, 685, 1994; COD 8104120). The relaxed volume is 1.7% smaller. In the measured cell, the relaxed fractional coordinates put every atom within 0.08 Å of its measured place."], "notes_on_the_results": {"notes": ["Relaxed Cu₃SbSe₄: space group I-42m, 8 atoms in the primitive cell, 22.21 Å³ per atom, 5.87 g/cm³", "Neighbours: Cu1 has 4 Se at 2.39 Å [CuSe₄ tetrahedron, angles 102 to 113°]. Cu2 has 4 Se at 2.38 Å [CuSe₄ tetrahedron, angles 107 to 114°]. Sb has 4 Se at 2.60 Å [SbSe₄ tetrahedron]. Se has 3 Cu (2 at 2.38 and 1 at 2.39 Å) and 1 Sb at 2.60 Å. The shortest Cu–Cu distance is 3.97 Å and Cu–Sb 3.97 Å.", "Formation energy: −0.205 eV per atom, from fcc Cu (space group Fm-3m), rhombohedral Sb (space group R-3m) and trigonal Se (space group P3_121).", "Magnetism: no moments. No lower state came from starting with parallel spins.", "Band gap (r²SCAN+D3): none, as the valence and conduction bands overlap, by at least 0.50 eV. The density of states at the Fermi level, averaged over about 0.1 eV, is 0.22 per eV per atom."]}, "run_times": {"this_calculation": ["r²SCAN+D3 single point, 5 runs (8 atoms): from 17 s (200 k-points, light settings) to 85 s (200 k-points, spin-polarised, light settings) on 4 vCPUs (Intel Xeon), summing to 3.5 min.", "r²SCAN+D3 relaxation (8 atoms, 200 k-points, 5 steps): 98 s on 4 vCPUs (Intel Xeon).", "r²SCAN+D3 single point with band energies, 3 runs (8 atoms, 245 k-points): from 16 s (bands at 11 k-points) to 52 s (bands at 114 k-points) on 4 vCPUs (Intel Xeon), summing to 87 s.", "r²SCAN+D3 single point with band energies (8 atoms, 245 k-points, bands at 392 k-points): 21 s on 16 vCPUs (AMD EPYC).", "s-dftd3, D3 dispersion energies at several volumes (8 atoms): 1 s on 4 vCPUs (Intel Xeon).", "Together these used 32 vCPU-minutes."]}}